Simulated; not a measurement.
{"formula": "BiSI", "space_group": "Pnma", "property": "an insulator's quasiparticle gap, as photoemission measures it", "method": {"name": "G₀W₀, starting from the crystal as relaxed in r²SCAN+rVV10", "program": "dft", "settings": {"start": "r²SCAN"}, "as_run": ["G₀W₀ from r²SCAN, by the DFT code, on the structure that r²SCAN+rVV10 relaxed in the DFT code, with the screening's full dependence on frequency and without spin–orbit coupling or phonons."], "by_quantity": ["band gap, least direct gap: G₀W₀ from r²SCAN"], "in_general": "One step of many-body perturbation theory corrects a starting functional's band edges for screened exchange and correlation. Excitons, phonons and spin–orbit coupling, which usually lower absorption edges, are left out. Started from r²SCAN it averaged 0.1 eV above 24 simple solids' measured gaps, and started from HSE06 0.3, scattering by 0.2. From r²SCAN, shallow filled d levels left gaps too narrow, by 1.4 eV in CuCl and 0.5 in ZnO, probably partly because our basis is incomplete. The DFT code calculates the quasiparticle levels. Our own scripts extrapolate them in plane waves and k-points, interpolate the corrections onto the crystal's denser bands, and for heavy atoms may estimate spin–orbit coupling from its effect in r²SCAN."}, "notes": ["G₀W₀ from r²SCAN, by the DFT code, on the structure that r²SCAN+rVV10 relaxed in the DFT code, with the screening's full dependence on frequency and without spin–orbit coupling or phonons."], "caution": "Some of these results are doubtful; see the notes after them.", "values": {"band_gap_by_G₀W₀_from_r²SCAN_in_eV": 2.69, "least_direct_gap_by_G₀W₀_from_r²SCAN_in_eV": 2.7, "excess_of_the_least_direct_gap_over_the_band_gap_by_G₀W₀_from_r²SCAN_in_eV": 0.01}, "structure": {"cell": {"a": 8.578, "b": 4.174, "c": 10.357}, "sites": [["Bi", "4c", 0.1298, 0.25, 0.1232], ["S", "4c", 0.3409, 0.25, 0.4521], ["I", "4c", 0.5094, 0.25, 0.8287]], "relaxed_in": "r²SCAN+rVV10", "starting_structure": "a measured one from the Crystallography Open Database"}, "notes_on_the_results": {"notes": ["Band gap by G₀W₀: 2.69 eV, indirect, from a point near k = (0, 0, 0.41) to a point near k = (0.21, 0, 0.41). At their nearest, the two edges' k-points lie 0.16 Å⁻¹ apart. The least direct gap is 2.70 eV, at a point near k = (0.2, 0, 0.39). Other k-points, in another valley or along a flat band, lie so near an edge in energy that whether the gap is direct is too close to tell. Taken at face value, the valence band is 0.01 eV lower at a point near k = (0.33, 0, 0.22) than at a point near k = (0, 0, 0.41). Here k is in the reciprocal axes of the conventional cell.", "In r²SCAN without rVV10, G₀W₀'s two edge states lie 2.10 eV apart. With bare exact exchange in place of r²SCAN's exchange and correlation they would lie 7.6 eV apart, so screening takes back 5.0 eV. The quasiparticles' weights Z are 0.76 at the top and 0.79 at the bottom.", "Convergence: 20 k-points, with the screening and the empty bands cut off at 100 eV, give an unconverged 2.60 eV. Extrapolating the mesh, from 8 and 20 points, changes that by 0.00 eV. Extrapolating the basis, by runs with harder PAW files and cutoffs of up to 260 eV on a coarser mesh, and by a remainder that is fitted to higher cutoffs in small cells, changes it by +0.09 eV. An edge lies between the mesh's points, where the correction is interpolated. The numerical error is about ±0.06 eV, mostly from the basis.", "Spin–orbit coupling narrows r²SCAN's gap by 0.76 eV. Its effect varies with k, and applied point by point it would leave G₀W₀ with about 1.91 eV."], "on_the_method": {"caveats": ["An edge lies between the mesh's points, where the correction is interpolated. The numerical error is about ±0.06 eV, mostly from the basis."], "uncertainty_of_the_calculation": {"band gap": "0.06 eV"}}}, "run_times": {"this_calculation": ["G₀W₀@r²SCAN quasiparticle energies with their ground state, 4 runs (12 atoms): from 12 s (2 k-points, 918 bands, 100 eV screening cutoff) to 95 s (2 k-points, 1,877 bands, 165 eV screening cutoff) on 4 vCPUs, summing to 3.1 min.", "G₀W₀@r²SCAN quasiparticle energies with their ground state, 2 runs (12 atoms): 52 s (20 k-points, 918 bands, 100 eV screening cutoff) and 67 s (2 k-points, 3,622 bands, 260 eV screening cutoff) on 16 vCPUs.", "r²SCAN+rVV10 single point with band energies, 2 runs (12 atoms, 36 k-points): 11 s (bands at 5 k-points) and 22 s (bands at 9 k-points) on 4 vCPUs (Intel Xeon).", "r²SCAN single point, 2 runs (12 atoms): 9 s (36 k-points) and 15 s (120 k-points) on 4 vCPUs (AMD EPYC).", "r²SCAN single point with band energies, 2 runs (12 atoms, 36 k-points): 9 s (bands at 67 k-points) and 10 s (bands at 49 k-points) on 16 vCPUs (AMD EPYC).", "r²SCAN single point with band energies, 3 runs (12 atoms, 36 k-points): from 10 s (bands at 5 k-points) to 12 s (bands at 20 k-points) on 4 vCPUs, summing to 34 s.", "r²SCAN+SOC single point with band energies (12 atoms, 36 k-points, with a search for the band edges over many further k-points): 13 s on 16 vCPUs (AMD EPYC).", "Together these used 59 vCPU-minutes."]}}